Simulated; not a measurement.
{"property": "segregation of a dopant, solute or vacancy to a planar fault", "host": "Os", "host_structure": "hcp", "fault": "I2 stacking fault on (0 0 0 1)", "guest": "Sn on a site of Os", "series": ["Guests on sites of Os at the I2 stacking fault on (0 0 0 1) in hcp Os"], "definition": "A segregation energy is that of the cell with the guest at a site, less that with it at the reference, 11.9 Å from the fault's middle. A negative one means that the fault binds the guest.", "method": "r²SCAN, with plane waves and PAW, in a fixed periodic cell of 144 sites, in which the faults lie 26 Å apart and the guest 9.5 Å from its images. The learned potential PET-MAD, which knows no charge, relaxed 15 starts, with the guest or its neighbours pushed off each site. r²SCAN relaxed every atom, from each ideal site, keeping each start's symmetry. The plane waves faded out smoothly about a cutoff of 540 eV, with Gaussian smearing of 0.2 eV, and energies are taken to zero width. It was relaxed on 4×4×1 k-points, and its energy is on 7×7×2. The DFT code's search for lower electronic states ran on each final structure, on the coarser mesh, and included magnetic ones. PBEsol and RPBE repeated the main sites as single points on r²SCAN's structures, at 330 and 330 eV. The structures were scaled by 0.997 for PBEsol and 1.010 for RPBE, which brings the pure host to that functional's own volume. There is no spin–orbit coupling, and no vibration or temperature. Neighbours are listed out to 3.26 Å, or to 1.22 times the nearest one's distance if that is more.", "known_errors": "No segregation energy has been checked directly. The changes that they imply in an intrinsic fault's energy missed their check against four measured alloys of Cu and Ag, with 5 to 10% of solute: all fell, as measured, but the median error was 75% (8 mJ/m²), and the three of Cu fell too far. Wider or longer cells, or denser k-meshes, moved the energies of ten substitutional solutes in nonmagnetic elemental metals by 0.005 eV (5%) on average, and at most by 0.02. Larger cells weren't tried in compounds. A search with three times the starts and no symmetry changed one of 13 cases drawn at random, none of them an interstitial, by over 0.01 eV. That was Ni in TiN, by 0.06, which can leave its site in several directions. A metal's expansion is an estimate, corrected by the finer mesh's stress and a guessed stiffness, and can differ by 0.05 Å from its relaxed structure's.", "doubts": ["Some of these results are doubtful; see the notes after them."], "segregation_energy_on_the_site_nearest_the_fault's_middle_eV": {"r2SCAN": -1.011, "PBEsol": -0.94, "RPBE": -0.945}, "agreement": "The methods agree on the sign. They span 0.071, or 7% of their mean size.", "sites": [{"height_ang": -1.13, "segregation_energy_eV": {"r2SCAN": -1.011, "PBEsol": -0.94, "RPBE": -0.945}, "r2SCAN": {"without_the_guest": {"stacking": "cubic", "neighbours_ang": "3 Os at 2.678, 6 Os at 2.738, 3 Os at 2.753", "bader_charge_e": -0.02}, "neighbours_ang": "5 Os at 2.789, 1 Os at 2.792, 6 Os at 2.841", "move_off_the_site_ang": 0.07, "bader_charge_e": 0.8, "segregation_on_the_coarser_mesh_eV": -1.035}}, {"height_ang": -3.29, "segregation_energy_eV": {"r2SCAN": -0.279, "PBEsol": -0.251, "RPBE": -0.256}, "r2SCAN": {"without_the_guest": {"stacking": "hexagonal", "neighbours_ang": "3 Os at 2.661, 3 Os at 2.678, 6 Os at 2.738", "bader_charge_e": 0.02}, "neighbours_ang": "3 Os at 2.765, 5 Os at 2.781, 4 Os at 2.784", "move_off_the_site_ang": 0.06, "bader_charge_e": 0.86, "segregation_on_the_coarser_mesh_eV": -0.286}}, {"height_ang": -5.43, "segregation_energy_eV": {"r2SCAN": 0.115}, "r2SCAN": {"without_the_guest": {"stacking": "hexagonal", "neighbours_ang": "3 Os at 2.661, 3 Os at 2.684, 6 Os at 2.738", "bader_charge_e": 0.0}, "neighbours_ang": "6 Os at 2.744, 6 Os at 2.790", "move_off_the_site_ang": 0.02, "bader_charge_e": 0.88, "segregation_on_the_coarser_mesh_eV": 0.105}}, {"height_ang": -9.76, "segregation_energy_eV": {"r2SCAN": -0.066}, "r2SCAN": {"without_the_guest": {"stacking": "hexagonal", "neighbours_ang": "6 Os at 2.675, 6 Os at 2.738", "bader_charge_e": 0.0}, "neighbours_ang": "6 Os at 2.751, 6 Os at 2.790", "move_off_the_site_ang": 0.01, "bader_charge_e": 0.87, "segregation_on_the_coarser_mesh_eV": -0.056}}, {"height_ang": -11.91, "role": "the reference", "stands_at_eV": 0.0, "r2SCAN": {"without_the_guest": {"stacking": "hexagonal", "neighbours_ang": "3 Os at 2.673, 3 Os at 2.678, 6 Os at 2.738", "bader_charge_e": 0.0}, "neighbours_ang": "3 Os at 2.746, 3 Os at 2.752, 6 Os at 2.791", "move_off_the_site_ang": 0.0, "bader_charge_e": 0.88}}], "change_in_the_fault's_energy_for_each_percent_of_those_sites_mJ_per_m2": {"about": "It's an estimate for dilute guests spread at random, with no segregation. One part sums the energies on the 6 atomic planes of Os nearest the fault, and is uncertain by about 9.8, from the reference alone. The other is from the fault's own stress, as each per cent changes the lattice by +0.124%, taken as alike along all axes.", "r2SCAN": -51.6, "its_parts": {"from_the_sites": -58.0, "from_the_lattice": 6.4}}, "relaxation_volume_at_the_reference_from_the_cell's_pressure_r2SCAN_ang3": 5.2, "clean_fault_r2SCAN": {"energy_mJ_per_m2": 810, "expansion_along_the_normal_ang": 0.08, "volume_for_each_site_ang3": 14.06}, "perfect_crystal_r2SCAN": {"space_group": "P6_3/mmc (194)", "unstrained_cell_to_which_the_indices_refer": {"a_ang": 2.738, "b_ang": 2.738, "c_ang": 4.318, "alpha": 90.0, "beta": 90.0, "gamma": 120.0}, "bulk_modulus_at_fixed_shape_and_sites_GPa": 427}, "structures_r2SCAN": {"about": "The atoms are those nearest the guest, in Å from it, with z along the fault's normal.", "cell_ang": [[8.214, -4.743, 0.0], [0.0, 9.485, 0.0], [-1.369, -0.79, 25.987]], "at_a_height_of_-1.13_ang": ["Sn 0.000 0.000 0.000", "Os -1.383 -0.798 -2.284", "Os 0.003 1.601 -2.283", "Os 1.388 -0.798 -2.283", "Os 0.003 -1.649 2.250", "Os -1.426 0.827 2.250", "Os 1.434 0.828 2.248", "Os 1.404 2.468 -0.059", "Os 2.839 -0.018 -0.059", "Os 1.434 -2.450 -0.061", "Os -1.405 2.467 -0.061", "Os -1.437 -2.452 -0.060", "Os -2.842 -0.019 -0.060", "Os -2.714 -1.567 2.172", "Os 2.721 -1.569 2.170", "Os 0.002 3.140 2.170", "Os 0.002 -3.142 -2.228", "Os -2.720 1.573 -2.228", "Os 2.725 1.574 -2.229", "Os 0.001 0.001 -4.385", "Os 0.000 1.583 4.355", "Os 1.371 -0.791 4.355", "Os -1.371 -0.792 4.356", "Os -1.336 -3.931 2.190", "Os -4.072 0.808 2.190", "Os 1.347 -3.933 2.188", "Os -2.733 3.133 2.188", "Os 4.106 2.370 -0.080", "Os -0.001 4.742 -0.079", "Os 4.106 -2.372 -0.079"], "at_the_reference": ["Sn 0.000 0.000 0.000", "Os 1.396 0.806 2.222", "Os -0.001 -1.613 2.223", "Os -1.398 0.805 2.223", "Os 0.000 -1.609 -2.232", "Os -1.394 0.805 -2.232", "Os 1.396 0.806 -2.232", "Os 1.386 2.423 -0.004", "Os 2.791 -0.011 -0.004", "Os -1.405 -2.411 -0.003", "Os 1.405 -2.412 -0.004", "Os -2.791 -0.011 -0.003", "Os -1.386 2.423 -0.004", "Os 2.733 -1.579 2.155", "Os -0.001 3.156 2.155", "Os -2.735 -1.579 2.155", "Os -2.733 -1.578 -2.168", "Os 2.733 -1.578 -2.167", "Os 0.000 3.156 -2.167", "Os 0.000 0.000 4.309", "Os 0.002 0.001 -4.319", "Os 1.365 -3.954 2.167", "Os -2.742 3.160 2.167", "Os -1.367 -3.955 2.167", "Os -4.108 0.794 2.167", "Os 2.742 3.162 -2.178", "Os 4.109 0.793 -2.178", "Os 1.368 -3.955 -2.178", "Os -2.741 3.162 -2.178", "Os 4.105 2.370 -0.003"]}, "notes_on_the_results": {"doubts": ["The two farthest sites differ by 0.066 eV, or 7% of the largest energy near the fault, so the reference is that uncertain."]}, "run_times": ["r²SCAN relaxation of the perfect crystal, in the DFT code (2 atoms): 24 s on 8 vCPUs (AMD EPYC).", "r²SCAN relaxation of a fault, with single points of it and of the perfect crystal, in the DFT code (12 atoms): 602 s on 16 vCPUs (AMD EPYC 9755).", "a search of a guest's sites and forms on the learned potential PET-MAD (144 atoms): 45 s on 16 vCPUs (Intel Xeon).", "r²SCAN runs of the wide cell without a guest, in the DFT code, 2 runs (144 atoms): 342 to 1,464 s each on 16 vCPUs (AMD EPYC 9755).", "r²SCAN relaxation and single point of a guest at one site, in the DFT code, 5 runs (144 atoms): 3,365 to 5,187 s each on 16 vCPUs (AMD EPYC, AMD EPYC 9755, Intel Xeon 6975P-C).", "PBEsol search for the perfect crystal's volume, in the DFT code (2 atoms): 12 s on 8 vCPUs (AMD EPYC).", "PBEsol single points on r²SCAN's structures, in the DFT code, 3 runs (144 atoms): 798 to 1,239 s each on 16 vCPUs (Intel Xeon 6975P-C).", "RPBE search for the perfect crystal's volume, in the DFT code (2 atoms): 15 s on 8 vCPUs (AMD EPYC).", "RPBE single points on r²SCAN's structures, in the DFT code, 3 runs (144 atoms): 1,015 to 1,581 s each on 16 vCPUs (AMD EPYC 9755, Intel Xeon 6975P-C)."]}